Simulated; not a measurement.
{"formula": "MoSe3SBr", "space_group": "P-1", "property": "effective masses", "method": {"name": "r²SCAN+rVV10 without spin–orbit coupling or phonons, as the bare bands' conductivity masses, averaged over each edge's carriers at 300 K", "program": "The DFT code and BoltzTraP2 26.3.1", "known_error": "In our tests against HSE06 with spin–orbit coupling, r²SCAN's mean masses were 8% off for the electrons of 12 semiconductors and 13% off for the holes of nine, which were mostly too light."}, "notes": ["A carrier's mass is the harmonic mean over directions.", "The distance to the next band is the least at one k-point, among the states within 0.1 eV of the edge.", "Coordinates of k are in the reciprocal axes of the conventional cell.", "The remaining notes are on the crystal's structure and ground state.", "The gap in r²SCAN+rVV10 is typically 20 to 30% too narrow, by our tests."], "values": {"electron_mass_mₑ": 0.78, "electron_masses_by_direction_mₑ": {"at 6° from the normal to the ac plane": 0.41, "at 3° from [101]": 1.2, "at 13° from [10−1]": 1.7}, "electron_density_of_states_mass_mₑ": 1.4, "effective_density_of_conduction_states_at_300_K_per_cm3": 4.3e+19, "conduction_bottom_at": "near k = (−0.34, 0.11, 0.56)", "distance_to_the_next_conduction_band_eV": 0.47, "hole_mass_mₑ": 1.8, "hole_masses_by_direction_mₑ": {"at 10° from [1−1−1]": 1.3, "at 19° from [1−11]": 1.6, "at 21° from [111]": 3.5}, "hole_density_of_states_mass_mₑ": 2.1, "effective_density_of_valence_states_at_300_K_per_cm3": 7.7e+19, "valence_top_at": "zone-boundary point k = (0, 0.5, −0.5)", "distance_to_the_next_valence_band_eV": 0.25}, "structure": {"cell": {"a": 6.315, "b": 7.619, "c": 7.294, "alpha": 113.09, "beta": 100.7, "gamma": 103.97}, "sites": [["Mo", "2i", 0.2195, 0.4992, 0.0006], ["Se", "2i", 0.1268, 0.696, 0.3284], ["Se", "2i", 0.3939, 0.2004, 0.9073], ["Se", "2i", 0.4573, 0.5409, 0.752], ["S", "2i", 0.0177, 0.665, 0.8486], ["Br", "2i", 0.2506, 0.0791, 0.3837]], "relaxed_in": "r²SCAN+rVV10", "starting_structure": "a calculated one from the Open Quantum Materials Database"}, "ground_state": {"method": "r²SCAN+rVV10", "program": "dft", "energy_above_hull_meV_per_atom": 22, "magnetic_order": "none"}, "run_times": {"this_property": ["r²SCAN+rVV10 single point with band energies, 5 runs (12 atoms, 36 k-points): from 15 s (bands at 286 k-points) to 22 s (bands at 320 k-points) on 16 vCPUs, summing to 86 s.", "r²SCAN+rVV10 single point with band energies (12 atoms, 36 k-points, bands at 1 k-point): 20 s on 4 vCPUs (Intel Xeon).", "BoltzTraP2, band interpolation and Boltzmann transport (12 atoms, 3 bands, 609 irreducible k-points): 5 s on 4 vCPUs (Intel Xeon).", "Together these used 25 vCPU-minutes."]}}